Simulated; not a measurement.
{"material": "HfO2 with uncompensated vacancies on 3.12% of the O sites, stress-free", "series": ["HfO2 with n uncompensated anion vacancies, in a cell of 32 formula units, stress-free: the number n changes", "Fluorite oxides with 2 uncompensated anion vacancies, in a cell of 32 formula units, stress-free: the host changes"], "method": "Plane-wave PAW DFT in our DFT code, with static nuclei, in a neutral periodic cell of 32 formula units, Hf32O62. Structures were searched with the learned potential PET-MAD, which also proposed the steps, and relaxed on r²SCAN+rVV10's forces at the k-point (¼, ¼, ¼). Values in r²SCAN, PBEsol and LDA are each relaxed again in that functional, on its own lattice, and HSE06's are single points on the r²SCAN+rVV10 structures. Energies, gaps and charges are taken on four k-points that include Γ, after a search for lower electronic states, which also tries spin in the main method, and in the others if the gap is narrow. A gap is between the last filled and the first empty level there, a defect's included. The smooth cutoff is centred at 570 eV, or 510 eV in HSE06. The cell's edges are free and its angles held, but for the monoclinic phase's own. The polar phase's long axis is a, its polar and spacer layers alternate along b, and its polar axis is c. Space groups are those of the pure oxides. Each phase was tested for a plateau by relaxing its atoms further, towards 0.001 eV/Å, and then its cell if they moved, and any fall of over 0.5 meV per formula unit was kept. Coordinations are Hoppe's effective ones, with their weighted bond lengths. Uncompensated vacancies were put in one at a time, and r²SCAN+rVV10 tried each on every distinct site of each stress-free phase. The search for the tetragonal phase leans against forms in which Hf and Zr lose their eighth bond, and of two searches for a sevenfold phase, one that keeps it whole is preferred to one that half collapses. Two cells' levels are lined up by the mean electrostatic potential at their O atoms. There is no vibrational, surface or interface energy.", "known_errors": ["The checks against measurements give mean differences, for r²SCAN+rVV10 unless another method is named. Our marks were set beforehand. A value's is in brackets, and changes between compositions or stresses have to be within 50% of their size, with 80% going the right way.", "The polar phase's lattice constants, against measured ones of HfO2 with Ce, Y or Zr and of ZrO2: 0.6% off on 16 values (mark 1%). This met our marks.", "The HSE06 gap, against a film of Hf0.5Zr0.5O2: 6% too high on 1 value (mark 10%). This met our marks.", "The tetragonal phase's energy over the monoclinic's at 0 K, against the heats of that change in hot HfO2 and ZrO2: 28% too high on 2 values (mark 30%); the change is 98% off. This missed our marks.", "Whether the dopants with which one lab found a high remanent polarisation (Y, La, Sr, Ba, Nd, Sm and Er) favour polar over monoclinic HfO2, at 6.25%, more than those with a low one (Al, Ga, In, Mg, Co and Ni): 42 of 42 pairs go the right way. This met our marks. The order within either group wasn't tested.", "Which way HfO2's phases move with more Y, Sr, Ba, Mg or Ce, against experiment: 5 of 6 go the right way. This met our marks. The wrong one is Mg's.", "Other dopants weren't checked, nor the effects of vacancies or strain.", "VASP's r²SCAN+rVV10 differs by 6% on 23 energies (of 36 meV per formula unit on average).", "In undoped crystals, on 33 energies (of 47 meV per formula unit on average), the differences from the RPA are 6% for r²SCAN+rVV10, 33% for r²SCAN, 13% for PBEsol, 35% for LDA and 50% for HSE06.", "A doped cell's stress-free phases are searched twice, the second time harder. So a lower form may remain.", "Another quasi-random arrangement of the dopants changed 84 energies between phases by 24% on average, and 28 meV per formula unit at most."], "energy_over_the_polar_phase_meV_per_formula_unit": {"monoclinic (P2₁/c)": {"r²SCAN+rVV10": -35.2, "r²SCAN": -52.7, "PBEsol": -51.3, "LDA": -41.5, "HSE06": -60.4, "methods_agree_on_the_sign": "yes"}, "antipolar orthorhombic (Pbca)": {"r²SCAN+rVV10": -19.8, "r²SCAN": -16.4, "PBEsol": -18.0, "LDA": -20.2, "HSE06": -14.0, "methods_agree_on_the_sign": "yes"}, "tetragonal (P4₂/nmc)": {"r²SCAN+rVV10": 73.6, "r²SCAN": 75.1, "PBEsol": 69.4, "LDA": 61.9, "HSE06": 69.3, "methods_agree_on_the_sign": "yes"}, "non-polar orthorhombic (Pbcn)": {"r²SCAN+rVV10": 93.5, "r²SCAN": 50.7, "PBEsol": 90.4, "LDA": 146.9, "HSE06": 26.4, "methods_agree_on_the_sign": "yes"}}, "lowest_of_these": {"r²SCAN+rVV10": "monoclinic", "r²SCAN": "monoclinic", "PBEsol": "monoclinic", "LDA": "monoclinic", "HSE06": "monoclinic"}, "changes": {"from": "HfO2, stress-free", "the monoclinic (P2₁/c) phase's energy over the polar phase's, in meV per formula unit": {"r²SCAN+rVV10": 9.0, "r²SCAN": 9.0, "PBEsol": 9.5, "LDA": 8.1, "HSE06": 8.9, "methods_agree_on_the_sign": "yes"}, "the antipolar orthorhombic (Pbca) phase's energy over the polar phase's, in meV per formula unit": {"r²SCAN+rVV10": 0.0, "r²SCAN": -0.4, "PBEsol": -1.3, "LDA": -1.6, "HSE06": -0.6, "methods_agree_on_the_sign": "too close to tell"}, "the tetragonal (P4₂/nmc) phase's energy over the polar phase's, in meV per formula unit": {"r²SCAN+rVV10": -7.7, "r²SCAN": -7.6, "PBEsol": -5.9, "LDA": -6.4, "HSE06": -7.9, "methods_agree_on_the_sign": "yes"}, "the non-polar orthorhombic (Pbcn) phase's energy over the polar phase's, in meV per formula unit": {"r²SCAN+rVV10": 27.6, "r²SCAN": 30.3, "PBEsol": 27.8, "LDA": 23.9, "HSE06": 30.5, "methods_agree_on_the_sign": "yes"}, "the polar phase's gap, in eV": {"r²SCAN+rVV10": -3.38, "r²SCAN": -3.4, "PBEsol": -3.08, "LDA": -3.09, "HSE06": -3.97, "methods_agree_on_the_sign": "yes"}, "the polar phase's last filled and first empty levels, in eV": {"HSE06": [3.38, -0.59]}}, "phases": {"polar orthorhombic (Pca2₁)": {"search": "The last vacancy had 60 distinct sites, and r²SCAN+rVV10 refined 6.", "r²SCAN+rVV10": {"a_b_c_A": [5.23, 5.015, 5.025], "volume_per_cation_site_A3": 32.95, "by_element": {"Hf": {"coordination": 6.6, "bond_A": 2.129, "bader_charge_e": 2.65}, "O": {"coordination": 3.4, "bond_A": 2.128, "bader_charge_e": -1.37}}, "mean_anion_shifts_from_fluorite_A": {"tetragonal_along_a": 0.36, "polar_along_c": 0.302, "antipolar_along_c": 0.3}, "rms_shift_from_the_pure_phase_A": 0.04}, "r²SCAN": {"a_b_c_A": [5.245, 5.028, 5.042]}, "PBEsol": {"a_b_c_A": [5.227, 5.014, 5.022]}, "LDA": {"a_b_c_A": [5.182, 4.974, 4.977]}, "gap_eV": {"r²SCAN+rVV10": 1.6, "r²SCAN": 1.58, "PBEsol": 1.3, "LDA": 1.28, "HSE06": 2.17}, "lowest_sites_found": [{"what": "anion vacancy", "bonded_sites": ["Hf", "Hf", "Hf", "Hf"], "nearest_vacancy_A": 2.6}, {"what": "anion vacancy", "bonded_sites": ["Hf", "Hf", "Hf", "Hf"], "nearest_vacancy_A": 2.6}]}, "monoclinic (P2₁/c)": {"search": "The last vacancy had 50 distinct sites, and r²SCAN+rVV10 refined 6.", "r²SCAN+rVV10": {"a_b_c_A": [5.25, 5.085, 5.181], "angles_deg": [90.0, 90.0, 99.2], "volume_per_cation_site_A3": 34.13, "by_element": {"Hf": {"coordination": 6.5, "bond_A": 2.124, "bader_charge_e": 2.64}, "O": {"coordination": 3.4, "bond_A": 2.125, "bader_charge_e": -1.36}}}, "r²SCAN": {"a_b_c_A": [5.286, 5.109, 5.178], "angles_deg": [90.0, 90.0, 99.4]}, "PBEsol": {"a_b_c_A": [5.26, 5.091, 5.175], "angles_deg": [90.0, 90.0, 99.5]}, "LDA": {"a_b_c_A": [5.203, 5.043, 5.14], "angles_deg": [90.0, 90.0, 99.5]}, "gap_eV": {"r²SCAN+rVV10": 1.38, "r²SCAN": 1.39, "PBEsol": 0.98, "LDA": 0.88, "HSE06": 1.96}, "last_filled_and_first_empty_levels'_shifts_from_the_polar_phase_eV": {"HSE06": [0.36, 0.15]}, "lowest_sites_found": [{"what": "anion vacancy", "bonded_sites": ["Hf", "Hf", "Hf", "Hf"], "nearest_vacancy_A": 4.2}, {"what": "anion vacancy", "bonded_sites": ["Hf", "Hf", "Hf"], "nearest_vacancy_A": 4.2}]}, "antipolar orthorhombic (Pbca)": {"search": "The last vacancy had 53 distinct sites, and r²SCAN+rVV10 refined 6.", "r²SCAN+rVV10": {"a_b_c_A": [5.221, 4.989, 5.027], "volume_per_cation_site_A3": 32.74, "by_element": {"Hf": {"coordination": 6.6, "bond_A": 2.13, "bader_charge_e": 2.65}, "O": {"coordination": 3.4, "bond_A": 2.129, "bader_charge_e": -1.37}}}, "r²SCAN": {"a_b_c_A": [5.23, 5.005, 5.044]}, "PBEsol": {"a_b_c_A": [5.219, 4.988, 5.026]}, "LDA": {"a_b_c_A": [5.179, 4.946, 4.98]}, "gap_eV": {"r²SCAN+rVV10": 1.68, "r²SCAN": 1.65, "PBEsol": 1.37, "LDA": 1.33, "HSE06": 2.26}, "last_filled_and_first_empty_levels'_shifts_from_the_polar_phase_eV": {"HSE06": [-0.03, 0.06]}, "lowest_sites_found": [{"what": "anion vacancy", "bonded_sites": ["Hf", "Hf", "Hf", "Hf"], "nearest_vacancy_A": 2.6}, {"what": "anion vacancy", "bonded_sites": ["Hf", "Hf", "Hf", "Hf"], "nearest_vacancy_A": 2.6}]}, "tetragonal (P4₂/nmc)": {"search": "The last vacancy had 27 distinct sites, and r²SCAN+rVV10 refined 6.", "r²SCAN+rVV10": {"a_b_c_A": [5.169, 5.039, 5.039], "volume_per_cation_site_A3": 32.81, "by_element": {"Hf": {"coordination": 6.4, "bond_A": 2.138, "bader_charge_e": 2.66}, "O": {"coordination": 3.3, "bond_A": 2.138, "bader_charge_e": -1.37}}, "rms_shift_from_the_pure_phase_A": 0.06, "share_of_Hf_and_Zr_with_eight_bonds_of_those_that_vacancies_allow": 1}, "r²SCAN": {"a_b_c_A": [5.195, 5.051, 5.051]}, "PBEsol": {"a_b_c_A": [5.16, 5.038, 5.038]}, "LDA": {"a_b_c_A": [5.096, 4.996, 4.996]}, "gap_eV": {"r²SCAN+rVV10": 1.58, "r²SCAN": 1.6, "PBEsol": 1.24, "LDA": 1.13, "HSE06": 2.17}, "last_filled_and_first_empty_levels'_shifts_from_the_polar_phase_eV": {"HSE06": [0.29, 0.29]}, "lowest_sites_found": [{"what": "anion vacancy", "bonded_sites": ["Hf", "Hf", "Hf", "Hf"], "nearest_vacancy_A": 2.6}, {"what": "anion vacancy", "bonded_sites": ["Hf", "Hf", "Hf", "Hf"], "nearest_vacancy_A": 2.6}]}, "non-polar orthorhombic (Pbcn)": {"search": "The last vacancy had 54 distinct sites, and r²SCAN+rVV10 refined 6.", "r²SCAN+rVV10": {"a_b_c_A": [5.673, 4.917, 5.183], "volume_per_cation_site_A3": 36.14, "by_element": {"Hf": {"coordination": 5.7, "bond_A": 2.079, "bader_charge_e": 2.66}, "O": {"coordination": 2.9, "bond_A": 2.079, "bader_charge_e": -1.37}}}, "r²SCAN": {"a_b_c_A": [5.71, 4.914, 5.206]}, "PBEsol": {"a_b_c_A": [5.675, 4.92, 5.179]}, "LDA": {"a_b_c_A": [5.578, 4.91, 5.115]}, "gap_eV": {"r²SCAN+rVV10": 1.42, "r²SCAN": 1.42, "PBEsol": 1.1, "LDA": 1.07, "HSE06": 1.97}, "last_filled_and_first_empty_levels'_shifts_from_the_polar_phase_eV": {"HSE06": [0.17, -0.03]}, "lowest_sites_found": [{"what": "anion vacancy", "bonded_sites": ["Hf", "Hf", "Hf"], "nearest_vacancy_A": 2.9}, {"what": "anion vacancy", "bonded_sites": ["Hf", "Hf", "Hf"], "nearest_vacancy_A": 2.9}]}}, "r²SCAN+rVV10_structure_of_the_polar_phase": {"cell_A": [[10.46, 0.0, 0.0], [0.0, 10.03, 0.0], [0.0, 0.0, 10.049]], "fractional_positions": {"Hf": "0.0188 0.0086 0.0015; 0.0172 0.0095 0.4984; 0.9810 0.2436 0.2519; 0.9833 0.2407 0.7505; 0.0168 0.5088 0.9993; 0.0164 0.5096 0.5012; 0.9837 0.7416 0.2501; 0.9840 0.7420 0.7509; 0.2347 0.0095 0.2454; 0.2330 0.0081 0.7502; 0.2666 0.2384 0.0030; 0.2678 0.2406 0.4971; 0.2340 0.5077 0.2499; 0.2335 0.5073 0.7506; 0.2669 0.7403 0.9985; 0.2660 0.7417 0.5005; 0.5139 0.0102 0.0022; 0.5165 0.0088 0.4989; 0.4850 0.2397 0.2460; 0.4832 0.2413 0.7508; 0.5163 0.5087 0.9996; 0.5157 0.5081 0.5000; 0.4834 0.7411 0.2501; 0.4841 0.7412 0.7499; 0.7338 0.0090 0.2508; 0.7332 0.0090 0.7510; 0.7668 0.2414 0.9995; 0.7653 0.2410 0.5009; 0.7327 0.5102 0.2503; 0.7339 0.5090 0.7503; 0.7664 0.7418 0.9997; 0.7662 0.7413 0.5009", "O": "0.1189 0.1460 0.3676; 0.1322 0.1466 0.6244; 0.1178 0.1478 0.8818; 0.0670 0.4083 0.1798; 0.1840 0.4111 0.4329; 0.0647 0.4118 0.6836; 0.1852 0.4122 0.9342; 0.1325 0.6460 0.1258; 0.1173 0.6449 0.3748; 0.1325 0.6457 0.6255; 0.1175 0.6448 0.8750; 0.0654 0.9145 0.1840; 0.1845 0.9124 0.4355; 0.0645 0.9132 0.6830; 0.1829 0.9080 0.9283; 0.3697 0.1036 0.3681; 0.3820 0.1038 0.6247; 0.3671 0.1018 0.8813; 0.3129 0.3324 0.1856; 0.4342 0.3379 0.4335; 0.3149 0.3372 0.6824; 0.4344 0.3376 0.9339; 0.3814 0.6031 0.1253; 0.3669 0.6047 0.3747; 0.3824 0.6045 0.6252; 0.3680 0.6040 0.8748; 0.3173 0.8410 0.1782; 0.4344 0.8381 0.4327; 0.3153 0.8389 0.6832; 0.4352 0.8380 0.9326; 0.6328 0.1454 0.1254; 0.6182 0.1459 0.3755; 0.6318 0.1455 0.6258; 0.6168 0.1457 0.8759; 0.5640 0.4135 0.1828; 0.6848 0.4122 0.4333; 0.5648 0.4109 0.6834; 0.6843 0.4116 0.9328; 0.6317 0.6475 0.1252; 0.6170 0.6459 0.3755; 0.6326 0.6447 0.6253; 0.6179 0.6457 0.8750; 0.5624 0.9148 0.1858; 0.6848 0.9116 0.4325; 0.5655 0.9112 0.6817; 0.6844 0.9131 0.9350; 0.8871 0.1077 0.1251; 0.8671 0.1047 0.3755; 0.8822 0.1042 0.6251; 0.8677 0.1044 0.8753; 0.8135 0.3396 0.1828; 0.9345 0.3386 0.4341; 0.8153 0.3381 0.6834; 0.9335 0.3395 0.9317; 0.8826 0.6047 0.1256; 0.8675 0.6052 0.3754; 0.8826 0.6050 0.6256; 0.8675 0.6046 0.8751; 0.8152 0.8394 0.1829; 0.9345 0.8389 0.4330; 0.8148 0.8382 0.6842; 0.9353 0.8374 0.9344"}}, "run_times": ["one phase's search with PET-MAD, and its r²SCAN+rVV10 relaxations in our DFT code, 5 runs (96 atoms): 79 to 106 s each on 4 vCPUs (AMD EPYC).", "r²SCAN+rVV10 single points in our DFT code with a vacancy on each distinct site, and relaxations with steps from PET-MAD, 10 runs (94 to 95 atoms): 185 to 2,842 s each on 4 vCPUs (AMD EPYC).", "tighter r²SCAN+rVV10 relaxations of the phases in our DFT code, 5 runs (94 atoms): 84 to 232 s each on 8 vCPUs (AMD EPYC, Intel Xeon).", "r²SCAN+rVV10 single points in our DFT code, with a search for lower electronic states and Bader charges (94 atoms): 2,589 s on 8 vCPUs (AMD EPYC).", "the phases, bands and saddle relaxed again in r²SCAN, in our DFT code, with steps from PET-MAD (94 atoms): 3,522 s on 4 vCPUs (AMD EPYC).", "tighter r²SCAN relaxations of the phases in our DFT code (94 atoms): 764 s on 8 vCPUs (Intel Xeon).", "r²SCAN single points in our DFT code, with a search for lower electronic states (94 atoms): 614 s on 8 vCPUs (AMD EPYC).", "the phases, bands and saddle relaxed again in PBEsol, in our DFT code, with steps from PET-MAD (94 atoms): 1,998 s on 4 vCPUs (AMD EPYC).", "tighter PBEsol relaxations of the phases in our DFT code (94 atoms): 452 s on 8 vCPUs (Intel Xeon).", "PBEsol single points in our DFT code, with a search for lower electronic states (94 atoms): 158 s on 8 vCPUs (AMD EPYC).", "the phases, bands and saddle relaxed again in LDA, in our DFT code, with steps from PET-MAD (94 atoms): 2,521 s on 8 vCPUs (AMD EPYC).", "tighter LDA relaxations of the phases in our DFT code (94 atoms): 393 s on 8 vCPUs (Intel Xeon).", "LDA single points in our DFT code, with a search for lower electronic states (94 atoms): 86 s on 16 vCPUs (AMD EPYC).", "HSE06 single points in our DFT code, with a search for lower electronic states (94 atoms): 173 s on one H200.", "r²SCAN+rVV10 single points in our DFT code, with a search for lower electronic states (94 atoms): 272 s on 16 vCPUs (Intel Xeon).", "HSE06 single points in our DFT code, with a search for lower electronic states (94 atoms): 215 s on one H100."]}